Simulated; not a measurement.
{"formula": "(C2H5N4)(NO3)", "space_group": "Cc", "property": "effective masses", "method": {"name": "r²SCAN+rVV10 without spin–orbit coupling or phonons, as the bare bands' conductivity masses, averaged over each edge's carriers at 300 K", "program": "The DFT code and BoltzTraP2 26.3.1"}, "notes": ["A carrier's mass is the harmonic mean over directions.", "The distance to the next band is the least at one k-point, among the states within 0.1 eV of the edge.", "A density-of-states mass gives the effective density of states at 300 K, and can lie under the conductivity mass where a band isn't parabolic.", "Values are capped at 50 mₑ. A heavier mass is only rough, and the interpolation's noise can make it far too light.", "Coordinates of k are in the reciprocal axes of the conventional cell.", "The remaining notes are on the crystal's structure and ground state.", "In a crystal of molecules, the gap in r²SCAN+rVV10 was typically 35 to 45% narrower than by G₀W₀ in our tests."], "values": {"electron_mass_mₑ": 7.6, "electron_masses_by_direction_mₑ": {"along a": 4.7, "along b": 5.4, "normal to the ab plane": "over 50"}, "electron_density_of_states_mass_mₑ": 9.9, "effective_density_of_conduction_states_at_300_K_per_cm3": 7.8e+20, "conduction_bottom_at": "zone-boundary point k = (0.5, 0.5, −0.5)", "distance_to_the_next_conduction_band_eV": 0.0, "hole_mass_mₑ": 15, "hole_masses_by_direction_mₑ": {"at 8° from a": 7.5, "along b": 28, "at 8° from the normal to the ab plane": 40}, "hole_density_of_states_mass_mₑ": 12, "effective_density_of_valence_states_at_300_K_per_cm3": 1.1e+21, "valence_top_at": "Γ", "distance_to_the_next_valence_band_eV": 0.0}, "structure": {"cell": {"a": 9.526, "b": 5.01, "c": 11.626, "beta": 97.23}, "sites": [["C", "4a", 0, 0.1442, 0], ["C", "4a", 0.1917, 0.1788, 0.9176], ["H", "4a", 0.05, 0.4863, 0.1042], ["H", "4a", 0.109, 0.2516, 0.315], ["H", "4a", 0.2683, 0.1394, 0.8591], ["H", "4a", 0.3981, 0.419, 0.5218], ["H", "4a", 0.4518, 0.3916, 0.7864], ["O", "4a", 0.3012, 0.3041, 0.2653], ["O", "4a", 0.3134, 0.0664, 0.6692], ["O", "4a", 0.4904, 0.212, 0.1876], ["N", "4a", 0.023, 0.185, 0.3512], ["N", "4a", 0.0708, 0.0338, 0.9196], ["N", "4a", 0.0776, 0.3461, 0.0437], ["N", "4a", 0.1982, 0.3705, 0.9943], ["N", "4a", 0.3667, 0.1476, 0.2069]], "relaxed_in": "r²SCAN+rVV10", "starting_structure": "a measured one from the Crystallography Open Database"}, "ground_state": {"method": "r²SCAN+rVV10", "program": "dft", "energy_above_hull_meV_per_atom": 498, "magnetic_order": "none"}, "notes_on_the_results": {"notes": ["Electrons, whose edge lies at the zone-boundary point k = (0.5, 0.5, −0.5): 4.74 mₑ along a, 5.42 along b and 630 normal to the ab plane, with a harmonic mean of 7.55. Their density-of-states mass, with all bands and valleys, is 9.93 mₑ. At the edge's own wavevector, the next band lies 0.21 eV higher. Among the states within 0.1 eV of the edge, that vertical distance falls to zero.", "The remaining notes are on the crystal's structure and ground state.", "Its volume ends 8% smaller than in the measured structure from which it began. The calculation leaves out thermal and zero-point expansion."], "on_the_method": {"known_error": "We have no test on crystals of molecules or on bands as narrow as its electrons' and holes', whose masses depend strongly on the functional, and whose real carriers often hop as small polarons."}}, "run_times": {"this_property": ["r²SCAN+rVV10 single point with band energies, 5 runs (30 atoms, 50 k-points): from 10 s (bands at 57 k-points) to 26 s (bands at 320 k-points) on 16 vCPUs (AMD EPYC), summing to 93 s.", "BoltzTraP2, band interpolation and Boltzmann transport (30 atoms, 5 bands, 370 irreducible k-points): 5 s on 4 vCPUs (AMD EPYC).", "Together these used 25 vCPU-minutes."]}}